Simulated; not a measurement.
{"formula": "Y2CoIn8", "space_group": "P4/mmm", "property": "altermagnetism and spin splitting", "method": {"name": "r²SCAN", "program": "dft", "known_error": "Its classing of a given order agreed with a second analysis for all 137 antiferromagnets in our tests, so it is as sure as the calculated order and structure."}, "notes": ["In the calculated order, spins are opposed in half of the Co–Co pairs at 4.57 Å and in all at 6.46 Å. The real crystal's pattern can be another."], "caution": "The crystal's structure or ground state is in some doubt; see the notes after the results.", "values": {"is_altermagnet": false, "largest_spin_moment_within_a_sphere_μB": 0.53}, "structure": {"cell": {"a": 4.566, "c": 12.094}, "sites": [["Y", "2g", 0, 0, 0.3066], ["Co", "1a", 0, 0, 0], ["In", "2e", 0, 0.5, 0.5], ["In", "2h", 0.5, 0.5, 0.3063], ["In", "4i", 0, 0.5, 0.1184]], "relaxed_in": "r²SCAN", "starting_structure": "a calculated one from the Materials Project"}, "ground_state": {"method": "r²SCAN", "program": "dft", "energy_above_hull_meV_per_atom": 0, "magnetic_order": "antiferromagnetic", "kind_of_order_is_decided_in_this_method": false}, "notes_on_the_results": {"notes": ["It isn't an altermagnet, since a translation takes one spin's atoms to the other's, which makes the two spins' bands the same at every k-point. None of the orders that were searched is one.", "The remaining notes are on the crystal's structure and ground state.", "The magnetic order is undecided, since the lowest states are too close to rank with confidence. Only some starts reach its moments, and DFT often gives such a metal moments that the real one lacks, so this one's may not be real."]}}